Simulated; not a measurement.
{"formula": "Ca3SnTe4", "space_group": "P4/mmm", "property": "point defect", "of": {"defect": "Te vacancy", "site": ["Te", "1d", 0.5, 0.5, 0.5]}, "method": {"name": "HSE06 supercell at one k-point, with the atoms held where r²SCAN+rVV10 left them after a search in PBEsol, and corrected for its size", "program": "VASP 6.6.1, with our DFT code for the band gap and the permittivities, our DFT code for the step to the valence-band top, and pydefect 0.10.1 for the correction", "known_error": "Seven anion vacancies' levels were 0.5 eV from measured ones on average. Any check of this hybrid's levels against measurement, here or in the notes, used r²SCAN's step from the supercell's highest filled level to the valence-band top. None was repeated with the hybrid's own step, which is used here. That step is calculated in our DFT code, and is taken to be the same in VASP."}, "notes": ["The remaining notes are on the crystal's structure and ground state.", "Without spin–orbit coupling, a narrow gap in r²SCAN+rVV10 of a compound of Sb, Te, Hg or Tl can be too wide as well as too narrow.", "With spin–orbit coupling a gap in r²SCAN+rVV10 is usually too narrow, so it needn't be nearer the real one than the gap without."], "caution": "Some of these results are doubtful; see the notes after them.", "values": {"host_band_gap_eV": 0.97, "stable_charges": [2, 1, 0, -1, -2], "transition_levels": [{"charges": "+2/+1", "above_valence_band_eV": 0.33, "below_conduction_band_eV": 0.64}, {"charges": "+1/0", "above_valence_band_eV": 0.38, "below_conduction_band_eV": 0.59}, {"charges": "0/-1", "above_valence_band_eV": 0.85, "below_conduction_band_eV": 0.12}, {"charges": "-1/-2", "above_valence_band_eV": 0.96, "below_conduction_band_eV": 0.01}]}, "structure": {"cell": {"a": 4.486, "c": 12.738}, "sites": [["Ca", "1a", 0, 0, 0], ["Ca", "2h", 0.5, 0.5, 0.2498], ["Sn", "1b", 0, 0, 0.5], ["Te", "1c", 0.5, 0.5, 0], ["Te", "1d", 0.5, 0.5, 0.5], ["Te", "2g", 0, 0, 0.2499]], "relaxed_in": "r²SCAN+rVV10", "starting_structure": "a calculated one, made by putting other elements into a structure from the Materials Project or the Crystallography Open Database and relaxing it with the learned potential PET-OMat"}, "ground_state": {"method": "r²SCAN+rVV10", "program": "our DFT code", "energy_above_hull_meV_per_atom": 12, "magnetic_order": "none"}, "notes_on_the_results": {"notes": ["Charges from +2 to −2 were calculated, in a supercell of 48 atoms whose images lie 10.0 Å apart. There, at one mean-value k-point, away from Γ, VASP relaxed 15 defect structures with PBEsol, and then, with r²SCAN+rVV10, the best at each charge that the defect held. A relaxation stops, often at its first step in the second functional, once it is predicted to gain under 4 meV more in the first or 8 meV in the second, and that gain is counted. One that runs out of steps may have up to 50 meV left. The size correction (after Kumagai and Oba) uses a static permittivity taken as 20 to over 200 by axis. In our DFT code's perturbation theory with r²SCAN a polar vibration is too near zero in frequency to fix the permittivity, and that vibration is taken as real and very soft. Of three sites it is on the one that is lowest at a charge of +2, by 0.08 and 0.34 eV in PBEsol. Its other charges were started only there, and on another site its levels may differ.", "VASP then ran HSE06 on six of the defect's structures and on the perfect cell, with the atoms held. Those are the states that were stable in r²SCAN or might become so, and the hybrid hasn't tested any other charge. The valence-band top is the perfect cell's highest level, moved by HSE06's own step from its k-point to the true top, and the gap of 1.0 eV is HSE06's by our DFT code. These values leave out spin–orbit coupling, which narrows the ground state's gap by 0.14 eV. The step from the perfect cell's highest filled level to the valence-band top is 0.59 eV, by two HSE06 runs in our DFT code on r²SCAN+rVV10's structures: the perfect supercell at its one k-point, and the crystal's own cell on a k-mesh. Having only one k-point shifts that level, usually downwards through the exact exchange, and counting the step from it cancels that error.", "As the Fermi level rises through the gap, the defect's charge goes from +2 to +1, then 0, then −1, then −2. (+2/+1) lies 0.33 eV above the valence-band top and 0.64 eV below the conduction-band bottom. (+1/0) lies 0.38 eV above the valence-band top and 0.59 eV below the conduction-band bottom. (0/−1) lies 0.85 eV above the valence-band top and 0.12 eV below the conduction-band bottom. (−1/−2) lies 0.96 eV above the valence-band top and 0.01 eV below the conduction-band bottom.", "Counting from the valence-band top, the study from r²SCAN+rVV10's energies, in the same gap, has (+2/+1) at 0.12 eV; (+1/0) unsettled at 0.47 eV; (0/−1) at 0.78 eV; (−1/−2) at 0.90 eV. That study's energy at a charge of +1 isn't plain r²SCAN's, whose self-interaction tends to spread a carrier. The trapped electron's energy is taken from its orbital, as calculated in the same structure without that carrier. Not all of that study's levels are settled.", "At a charge of +2, its 4 nearest Sn (at first 3.17 Å away) move about 0.15 Å outwards, and its 2 nearest Ca (at first 3.19 Å away) move about 0.15 Å outwards. At a charge of +1, with one unpaired electron and 74% of the atoms' spin on two Sn, its 4 nearest Sn (at first 3.17 Å away) move by under 0.05 Å on average, and its 2 nearest Ca (at first 3.19 Å away) move about 0.1 Å outwards. At a charge of 0, its 4 nearest Sn (at first 3.17 Å away) move by up to 0.5 Å inwards, and its 2 nearest Ca (at first 3.19 Å away) move about 0.05 Å outwards. At a charge of −1, with one unpaired electron and 60% of the atoms' spin on two Sn, its 4 nearest Sn (at first 3.17 Å away) move by up to 0.5 Å inwards, and its 2 nearest Ca (at first 3.19 Å away) move about 0.05 Å inwards. At a charge of −2, its 4 nearest Sn (at first 3.17 Å away) move about 0.4 Å inwards, and its 2 nearest Ca (at first 3.19 Å away) move by 0.1 to 0.6 Å inwards.", "With self-interaction taken out, the study in r²SCAN traps an electron 0.85 eV from the conduction-band bottom, at a charge of +1. Methods can differ by half an eV or more on such a carrier, even on one structure.", "That near the conduction-band bottom, and at so high a charge, (−1/−2) may not lie in the gap at all, given the error of the correction for the cell's size.", "The charges +1 and −1 are stable by 0.05 eV at most, which is within this method's error, so they may not all be stable."]}, "run_times": {"this_property": ["Our DFT code, r²SCAN single point, 2 runs (8 atoms): 7 s (32 k-points) and 12 s (144 k-points) on 4 vCPUs (AMD EPYC).", "Our DFT code, r²SCAN single point with band energies, 2 runs (8 atoms, 100 k-points): 11 s (bands at 4 k-points) and 20 s (bands at 69 k-points) on 4 vCPUs (AMD EPYC).", "Our DFT code, HSE06 single point with band energies (8 atoms, 72 k-points, bands at 2 k-points): 60 s on 16 vCPUs (Intel Xeon).", "Our DFT code, r²SCAN single point with band energies (8 atoms, 147 k-points, bands at 4 k-points): 13 s on 4 vCPUs (Intel Xeon).", "Our DFT code, r²SCAN DFPT Γ-point phonons, permittivity and Born charges with their ground state (8 atoms, 100 k-points, 972-point k-mesh for the density and further k-points of its own for the field's response): 2.0 min on 16 vCPUs (Intel Xeon).", "Our DFT code, r²SCAN DFPT Γ-point phonons with their ground state (8 atoms, 384 k-points): 84 s on 16 vCPUs (Intel Xeon).", "pydefect, finite-size charge corrections, 30 runs: 2 to 8 s each on 4 vCPUs, summing to 1.8 min.", "Our DFT code, HSE06 single point of the perfect supercell for the step to the valence-band top (48 atoms, 1 k-point): 37 s on 16 vCPUs (Intel Xeon).", "Our DFT code, HSE06 single point with band edges for the step to the valence-band top (8 atoms, 72 k-points): 27 s on 16 vCPUs (Intel Xeon).", "Its runs, timed or not, include those on the perfect crystal, and the semilocal search for the defect's structures."]}}